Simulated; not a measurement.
{"title": "A matched pair for the selective deposition of Ru: Ru(tmm)(CO)₃, with Si(nPr)Cl₃ as the inhibitor, on Cu(111) and on SiOCH", "precursor": "Ru(tmm)(CO)₃ [tricarbonyl(trimethylenemethane)ruthenium]", "inhibitor": "Si(nPr)Cl₃ [trichloro(propyl)silane]", "co-reactant": "H₂ [hydrogen]", "series": ["Selective deposition: Ru(tmm)(CO)₃ [tricarbonyl(trimethylenemethane)ruthenium], after each inhibitor, on two surfaces. The first is bare Cu(111), and the second is methylated amorphous SiO₂ (a model of SiOCH), with 2.8 Si–CH₃ and 1.4 OH per nm²"], "method": "Plane-wave PAW DFT, on periodic slabs. Learned potentials quenched any glass and proposed the poses and paths, and r²SCAN+rVV10 refined the lowest, so it gives the structures, bond lengths and charges. The other functionals' energies are single points on those structures, with hybrids only where the slab has a gap. A lower pose or path may exist, and only a few sorts of first reaction were searched. On a layer those were up to three sorts at what is left of the surface, and one attack on the inhibitor.", "known_errors": "Such calculations failed our test of whether they predict a measured selectivity. A kinetic rule, which we fixed beforehand, turned their energies into a call of growth on one surface, on the other, or with no selectivity. It was right for 22 of 50 published cases (44%), where always saying “no selectivity” is right for 25. Of the 25 selective cases it got 6 and had 3 backwards, and it called 9 of the other 25 selective. Where all the functionals agreed it was right for 19 of 38. On 24 further cases it got 11, as does that same guess. This tests the slabs, the energies and that rule together, and says nothing of any one energy's accuracy. The simpler comparisons of rates that are given here weren't tested themselves, and neither they nor the methods' agreement should be read as a forecast of whether or where a film grows. Each surface is one small, ideal patch, which is taken to stay as it is. A rate is that of the most reactive site that was found, however scarce, so a face with few such sites can seem as reactive as one with many. Steps, grain boundaries, dirt, later reactions, the precursor's decomposition in the gas and the growth of nuclei are left out, so a ratio of first steps' rates isn't a film's selectivity. This method's transition states missed our check against measurements: r²SCAN+rVV10 put 18 of 19, mostly of small molecules on silicon and metals, lower against the gas than experiments do, and was off by 0.38 eV on average (76% of their mean size, or 3.7 decades in a rate at 250 °C), and rev-vdW-DF2 by 0.30 eV (59%). A second check judged r²SCAN+rVV10's mean errors by pass marks that we fixed beforehand. Its measurements are mostly of small molecules, and its desorptions mostly of weakly bound ones, near 200 K. The 55 free-energy barriers to desorption from metals were 22% off, mostly too high, which passes, but is no better than guessing one value for all (rev-vdW-DF2 was 30% off, mostly too low, and misses). Without Au and Ag r²SCAN+rVV10's error is 32%, which would miss. The 31 on bare oxides and graphite were 18% off, which passes (rev-vdW-DF2 was 29% off, and misses). The 20 prefactors of desorption were 1.5 decades off, mostly too high, which only just passes, but is no better than guessing one value for all. The 16 free-energy barriers to a first reaction on metals were 26% off, mostly too low, which misses (rev-vdW-DF2 was 26% off, mostly too low, and misses). The 14 free-energy barriers to a layer's decomposition on metals were 51% off, mostly too high, which misses, and is no better than guessing one value for all (rev-vdW-DF2 was 50% off, and misses). The worst was four times too high, in a perfect layer that left its fragments no free site, and 3 more layers gave no value. The 10 chances that a precursor reacts at a collision were 4.2 decades off, too high in 8, which misses, and is no better than guessing one value for all (rev-vdW-DF2 was 4.0 decades off, too high in 8, and misses). About half of those references are our estimates from the dose that saturates a face, whereas the calculation is for its best site. The 12 chances that H₂ or CH₄ reacts at a collision with a metal were 1.6 decades off, too high in 12, which passes (rev-vdW-DF2 was 1.0 decades off, too high in 10, and passes). The 43 full layers' densities were 27% off, which misses. On metals the outcome was right for 42 of 43 molecules that react on heating, and 18 of 27 that leave whole, which misses. Another 5 of its slowest cases hadn't ended. No rate was checked for a precursor of Mo, Ru or Hf, on a native oxide, or for any precursor on a layer. The SiOCH slab may not be in its lowest form. ", "definitions": "Energies are electronic ones, in eV, with no zero-point term. A binding energy, a top and a reaction energy count from the surface and the molecule apart, and are negative where they lie lower. A reaction's top is its highest saddle, or what stands in for one, and its products may lie higher still. Its barrier is that top above the whole molecule's bound state, as it's given. No barrier was searched between that state and the gas or a path's start, so the desorption barrier is taken as the binding's size. A reaction's values are those of the site where its path was followed, and its product may lie lower at another. A table of the fastest reaction's rates takes each method's own fastest at each temperature. But on a layer each reaction's way in from the gas was followed too, and gives the top where it's the harder step. A layer's loss counts from the intact layer, with any co-reactant apart. It's that of one of the better-held molecules, so a weaker one may go sooner, and the last ones later. A method that has no value for it is given r²SCAN+rVV10's in the fates. Those and the uptakes are a freshly dosed layer's, before any co-reactant. A star marks what is bound to the surface, and ·H a molecule or ligand that has taken up a hydrogen.", "rates": {"about": "Rates are by transition-state theory, from each named method's energies on r²SCAN+rVV10's structures, with a value for each temperature. The spread is the range of the methods' logarithms. rev-vdW-DF2 and optB88-vdW are close kin, so their agreement shows little. Gases are ideal, with their translation, rigid rotation, symmetry number and spin. Calculated vibrations are r²SCAN+rVV10's harmonic ones, of the whole molecule and of the surface's light atoms that it engages. A small imaginary one counts as real, and any under 50 cm⁻¹ is raised to that. Estimated vibrations come from a rule of ours, which turns a gas's rigid motions into soft vibrations and is fitted to calculated ones, so their prefactors are only typical ones. On 919 calculated states, most of them outside that fit, it misses the free energy's thermal part by 12% on average (about 13-fold in a rate at 280 °C), and by far more with bulky ligands, so it's shifted to match a like calculated state where there is one. For a bulky precursor that is bonded or reacting on an insulator's layer, that shift instead comes from fits of ours to how tightly its structure is held, made on about 4,000 calculated states. With each face left out in turn, they miss those states' thermal part by 5% on average (about threefold in a rate at 250 °C). They're less sure in the most crowded states, and at a top that is no saddle. On a conductor's layer the same fits are used, and are less sure, since they were made on insulators. They're corrected there by half of their mean miss on the clean face, for that precursor or else for others. Every site is taken to cover 0.2 nm², to match the calculated one, to ignore its neighbours and to trap each molecule that strikes it while it's empty. Desorption follows from that by detailed balance. “At once” marks a constant over kT/h, about 10¹³ s⁻¹, where this theory fails and no spread is given. A reaction's rate is how fast an unreacted site is converted for good, if that were its only reaction. A product can fall back until its by-product leaves, or until a further step uses it up, which is assumed to take a second. Only the time that a site spends unreacted is counted, unless a reaction's note says otherwise, so a rate can exceed that step's. A layer's group that leaves as a molecule counts as lost only once it's in the gas. An H atom that splits off an arriving molecule on a metal is assumed not to return. The rate includes the wait for a molecule, so it can't exceed the collisions, and methods that all reach that limit may still differ on the barrier. Tunnelling, other conformers and a weakly bound molecule's free gliding are left out, so the spread isn't the whole error. These are single steps on an ideal face, and not rates of growth.", "celsius": [150, 250, 350], "pressures_Pa": {"precursor": 10, "inhibitor": 100, "co-reactant": 100}}, "surfaces": {"Cu(111)": {"is": "bare Cu(111)", "work_function_eV": {"r²SCAN+rVV10": 4.93}}, "SiOCH": {"is": "methylated amorphous SiO₂ (a model of SiOCH), with 2.8 Si–CH₃ and 1.4 OH per nm²", "note": "This is one patch of 1.5 nm² of one glass, whose sites differ from each other and from other patches'. It has strained small rings, and hollows about 5 Å deep. Its methyls are all on top, where a real low-k film also has them inside, and often pores.", "slab's_band_edges_from_the_vacuum_eV": {"r²SCAN+rVV10": {"highest_filled": -7.73, "lowest_empty": -1.43}, "HSE06-D3(BJ)": {"highest_filled": -8.57, "lowest_empty": -1.24}}}}, "precursor_on_the_clean_surfaces": {"Cu(111)": {"cell": "0.88 nm², 64 atoms before the gas, 4×4 k-points and 540 eV", "doubts": ["Some of these results are doubtful; see the notes after them."], "whole_molecule": {"held_by": "3 bonds between its C and the face's Cu and 3 bonds between its Ru and the face's Cu", "shortest_distances_Å": {"its C to the face's Cu": 1.97, "its Ru to the face's Cu": 2.8}, "its_most_stretched_bond": "Ru–C, by 7%", "bader_charge_of_the_bound_molecule_e": -0.49, "binding_energy_eV": {"r²SCAN+rVV10": -0.74, "rev-vdW-DF2": -0.19, "optB88-vdW": -0.2, "spread": "0.55 eV (74%)"}, "vibrations": "calculated", "desorption": {"log10_prefactor_per_second_at_250_C": 18.4, "log10_rate_constant_per_second": {"r²SCAN+rVV10": [10.4, 11.9, 12.9], "rev-vdW-DF2": ["at once", "at once", "at once"], "optB88-vdW": ["at once", "at once", "at once"]}}}, "fastest_reaction_by_r²SCAN+rVV10_at_250_C": {"equation": "Ru(tmm)(CO)₃ → Ru(tmm)(CO)₂* + CO*", "doubts": ["Its top is the highest structure on the lowest way through all that DFT's search calculated, and may be no true saddle.", "Some of these results are doubtful; see the notes after them."], "sort": "scission of its Ru–CO bond", "lengths_at_its_top_Å": {"Ru–C, parting": 2.1}, "bader_charge_of_the_gas's_atoms_at_its_end_e": -0.65, "barrier_eV": {"r²SCAN+rVV10": 0.12, "rev-vdW-DF2": 0.14, "optB88-vdW": 0.16, "spread": "0.04 eV (33%)"}, "top_eV": {"r²SCAN+rVV10": -0.62, "rev-vdW-DF2": -0.05, "optB88-vdW": -0.04, "spread": "0.58 eV (94%)"}, "reaction_energy_eV": {"r²SCAN+rVV10": -1.67, "rev-vdW-DF2": -1.08, "optB88-vdW": -1.12, "spread": "0.59 eV (35%)"}, "vibrations": "calculated", "log10_prefactor_per_second_at_250_C": 13.4, "notes_on_the_results": {"doubts": ["An approximate top stands in for its transition state, so its rate is rough. By r²SCAN+rVV10 at 250 °C its product mostly falls back, so its rate rests on the assumed further step, and would be higher if that is quicker, as when its parts move apart on the metal or one of them desorbs."]}}, "other_reactions": [{"equation": "Ru(tmm)(CO)₃ → Ru(CO)₃* + tmm*", "doubts": ["Some of these results are doubtful; see the notes after them."], "r²SCAN+rVV10": {"top_eV": -0.54, "reaction_energy_eV": -1.66}, "notes_on_the_results": {"doubts": ["At 250 °C its product mostly falls back.", "One of its bonds parts where no saddle was located, so its saddle is that of another stage.", "Its saddle is very loose, or another motion's.", "On its path the molecule comes near its periodic image, so the values include that contact."]}}, {"equation": "Ru(tmm)(CO)₃ → C₇H₅O₃Ru* + H*, by C–H scission", "r²SCAN+rVV10": {"top_eV": -0.05, "reaction_energy_eV": -0.54}}], "notes_on_the_results": {"doubts": ["The lowest pose, at -1.38 eV in r²SCAN+rVV10, has one of the molecule's own bonds open. It isn't taken as the bound molecule, as a reaction's path opens such a bond on its way. That can be easy, and a molecule that settles in that pose is held more firmly, and may face higher barriers, than is given."]}}, "SiOCH": {"cell": "1.45 nm², 109 atoms before the gas, 1×1 k-points and 540 eV", "whole_molecule": {"held_by": "1 hydrogen bond between its O and the face's H", "shortest_distances_Å": {"its O to the face's H": 2.1}, "bader_charge_of_the_bound_molecule_e": 0.0, "binding_energy_eV": {"r²SCAN+rVV10": -0.62, "rev-vdW-DF2": -0.55, "optB88-vdW": -0.78, "HSE06-D3(BJ)": -0.7, "ωB97M-V": -0.64, "spread": "0.23 eV (37%)"}, "vibrations": "calculated", "desorption": {"log10_prefactor_per_second_at_250_C": 17.4, "log10_rate_constant_per_second": {"r²SCAN+rVV10": [11.4, 12.6, "at once"], "rev-vdW-DF2": [12.3, "at once", "at once"], "optB88-vdW": [9.5, 11.0, 12.0], "HSE06-D3(BJ)": [10.5, 11.8, 12.7], "ωB97M-V": [11.2, 12.4, "at once"], "spread": [2.8, null, null]}}}, "fastest_reaction_by_r²SCAN+rVV10_at_250_C": {"equation": "O–H* + Ru(tmm)(CO)₃ → O–Ru(CO)₃(tmm·H)*", "doubts": ["Some of these results are doubtful; see the notes after them."], "sort": "addition of the face's O–H to its tmm ligand and its Ru", "lengths_at_its_top_Å": {"O–H, parting": 0.99, "H–C, forming": 1.87, "Ru–O, forming": 2.7}, "bader_charge_of_the_gas's_atoms_at_its_end_e": 0.73, "barrier_eV": {"r²SCAN+rVV10": 1.07, "rev-vdW-DF2": 1.01, "optB88-vdW": 1.0, "HSE06-D3(BJ)": 1.14, "ωB97M-V": 1.27, "spread": "0.27 eV (25%)"}, "top_eV": {"r²SCAN+rVV10": 0.46, "rev-vdW-DF2": 0.47, "optB88-vdW": 0.22, "HSE06-D3(BJ)": 0.44, "ωB97M-V": 0.63, "spread": "0.41 eV (89%)"}, "reaction_energy_eV": {"r²SCAN+rVV10": -0.94, "rev-vdW-DF2": -0.77, "optB88-vdW": -1.09, "HSE06-D3(BJ)": -0.95, "ωB97M-V": -1.05, "spread": "0.32 eV (34%)"}, "vibrations": "calculated", "log10_prefactor_per_second_at_250_C": 13.0, "notes_on_the_results": {"doubts": ["By r²SCAN+rVV10 at 250 °C its product mostly falls back, so its rate rests on the assumed further step, and would be higher if that is quicker.", "Its saddle is very loose, or another motion's.", "Its reaction energy is that of a lower form of the product, to which no way was calculated."]}}, "other_reactions": [{"equation": "Ru(tmm)(CO)₃ → Ru(tmm)(CO)₂* + CO", "r²SCAN+rVV10": {"top_eV": 1.2, "reaction_energy_with_the_by_product_in_the_gas_eV": 1.17}}]}}, "inhibitor_on_the_clean_surfaces": {"Cu(111)": {"cell": "0.88 nm², 64 atoms before the gas, 4×4 k-points and 510 eV", "whole_molecule": {"held_by": "no bond or hydrogen bond, going by distances", "shortest_distances_Å": {"its Cl to the face's Cu": 2.97}, "bader_charge_of_the_bound_molecule_e": -0.06, "binding_energy_eV": {"r²SCAN+rVV10": -0.75, "rev-vdW-DF2": -0.57, "optB88-vdW": -0.75, "spread": "0.18 eV (24%)"}, "vibrations": "calculated", "desorption": {"log10_prefactor_per_second_at_250_C": 17.1, "log10_rate_constant_per_second": {"r²SCAN+rVV10": [9.1, 10.7, 11.7], "rev-vdW-DF2": [11.3, 12.5, "at once"], "optB88-vdW": [9.2, 10.7, 11.8], "spread": [2.2, 1.8, null]}}}, "fastest_reaction_by_r²SCAN+rVV10_at_250_C": {"equation": "Si(nPr)Cl₃ → Si(nPr)Cl₂* + Cl*", "sort": "scission of its Si–Cl bond", "lengths_at_its_top_Å": {"Si–Cl, parting": 2.22}, "bader_charge_of_the_gas's_atoms_at_its_end_e": -0.68, "barrier_eV": {"r²SCAN+rVV10": 0.87, "rev-vdW-DF2": 0.9, "optB88-vdW": 0.97, "spread": "0.10 eV (11%)"}, "top_eV": {"r²SCAN+rVV10": 0.11, "rev-vdW-DF2": 0.33, "optB88-vdW": 0.23, "spread": "0.22 eV (200%)"}, "reaction_energy_eV": {"r²SCAN+rVV10": -1.54, "rev-vdW-DF2": -1.05, "optB88-vdW": -1.13, "spread": "0.49 eV (32%)"}, "vibrations": "calculated", "log10_prefactor_per_second_at_250_C": 12.4}, "log10_rate_of_the_fastest_reaction_per_site_per_second": {"r²SCAN+rVV10": [-1.6, -1.2, -1.0], "rev-vdW-DF2": [-4.1, -3.3, -3.7], "optB88-vdW": [-2.9, -2.3, -3.0], "spread": [2.5, 2.1, 2.7]}, "other_reactions": [{"equation": "Si(nPr)Cl₃ → SiC₃H₇Cl₂* + Cl*", "r²SCAN+rVV10": {"top_eV": 0.26, "reaction_energy_eV": -1.48}}]}, "SiOCH": {"cell": "1.45 nm², 109 atoms before the gas, 1×1 k-points and 540 eV", "whole_molecule": {"held_by": "1 hydrogen bond between its Cl and the face's H", "shortest_distances_Å": {"its Cl to the face's H": 2.34}, "bader_charge_of_the_bound_molecule_e": 0.02, "binding_energy_eV": {"r²SCAN+rVV10": -0.64, "rev-vdW-DF2": -0.63, "optB88-vdW": -0.89, "HSE06-D3(BJ)": -0.81, "ωB97M-V": -0.71, "spread": "0.26 eV (41%)"}, "vibrations": "calculated", "desorption": {"log10_prefactor_per_second_at_250_C": 17.4, "log10_rate_constant_per_second": {"r²SCAN+rVV10": [11.1, 12.3, 13.1], "rev-vdW-DF2": [11.2, 12.4, "at once"], "optB88-vdW": [8.1, 9.9, 11.0], "HSE06-D3(BJ)": [9.1, 10.7, 11.7], "ωB97M-V": [10.3, 11.6, 12.5], "spread": [3.1, 2.5, null]}}}, "fastest_reaction_by_r²SCAN+rVV10_at_250_C": {"equation": "O–H* + Si(nPr)Cl₃ → O–Si(nPr)Cl₂* + HCl", "sort": "exchange of its Cl with the face's O–H", "lengths_at_its_top_Å": {"O–H, parting": 0.98, "Si–Cl, parting": 2.23, "H–Cl, forming": 2.16, "Si–O, forming": 1.92}, "barrier_eV": {"r²SCAN+rVV10": 1.07, "rev-vdW-DF2": 1.08, "optB88-vdW": 1.16, "HSE06-D3(BJ)": 1.13, "ωB97M-V": 1.09, "spread": "0.09 eV (8%)"}, "top_eV": {"r²SCAN+rVV10": 0.43, "rev-vdW-DF2": 0.45, "optB88-vdW": 0.27, "HSE06-D3(BJ)": 0.33, "ωB97M-V": 0.39, "spread": "0.18 eV (42%)"}, "reaction_energy_with_the_by_product_in_the_gas_eV": {"r²SCAN+rVV10": -0.58, "rev-vdW-DF2": -0.53, "optB88-vdW": -0.72, "HSE06-D3(BJ)": -0.67, "ωB97M-V": -0.66, "spread": "0.19 eV (33%)"}, "desorption_barrier_of_the_by_product_eV": {"r²SCAN+rVV10": 0.3, "rev-vdW-DF2": 0.28, "optB88-vdW": 0.37, "HSE06-D3(BJ)": 0.32, "ωB97M-V": 0.31, "spread": "0.09 eV (30%)"}, "vibrations": "calculated", "log10_prefactor_per_second_at_250_C": 11.0}, "log10_rate_of_the_fastest_reaction_per_site_per_second": {"r²SCAN+rVV10": [-7.4, -6.2, -5.4], "rev-vdW-DF2": [-7.7, -6.5, -5.7], "optB88-vdW": [-5.5, -4.7, -4.1], "HSE06-D3(BJ)": [-6.2, -5.3, -4.6], "ωB97M-V": [-6.9, -5.8, -5.1], "spread": [2.2, 1.8, 1.6]}}}, "inhibitor_layers": {"Cu(111)": {"form": "a layer of SiC₃H₇Cl₂ and Cl from Si(nPr)Cl₃, held by Si–Cu bonds (Si(nPr)Cl₃ → SiC₃H₇Cl₂* + Cl*)", "molecules_in_the_cell": 3, "molecules_per_nm2": 2.0, "height_Å": 5.7, "bonds_to_the_face_of_its_largest_fragment": {"Si–Cu": {"for_each_molecule": 1.3, "mean_Å": 2.43}, "Cl–Cu": {"for_each_molecule": 1.7, "mean_Å": 2.62}}, "share_of_the_face_hidden_from_above": 0.93, "widest_opening_from_above_Å": 1.0, "widest_opening_with_one_missing_Å": 4.2, "energy_of_adding_the_first_eV": {"r²SCAN+rVV10": -1.51, "rev-vdW-DF2": -1.01, "optB88-vdW": -1.06, "spread": "0.50 eV (33%)"}, "loss_by_heat": {"equation": "C₃H₇Cl₂Si* → C₃H₇* + Cl₂Si*", "doubts": ["Some of these results are doubtful; see the notes after them."], "top_eV": {"r²SCAN+rVV10": 1.55, "rev-vdW-DF2": 1.49, "optB88-vdW": 1.53, "spread": "0.06 eV (4%)"}, "reaction_energy_eV": {"r²SCAN+rVV10": 1.49, "rev-vdW-DF2": 1.47, "optB88-vdW": 1.52, "spread": "0.05 eV (3%)"}, "vibrations": "estimated", "log10_rate_of_crossing_its_top_per_molecule_per_second": {"r²SCAN+rVV10": [-5.5, -1.9, 0.6], "rev-vdW-DF2": [-4.8, -1.3, 1.1], "optB88-vdW": [-5.3, -1.7, 0.7], "spread": [0.7, 0.6, 0.5]}, "notes_on_the_results": {"doubts": ["By r²SCAN+rVV10 at 250 °C its product mostly falls back, so its rate of crossing is an upper limit on its decomposing by this path.", "Its top has no imaginary vibration among the atoms that were moved, so it's very flat, or needs more of the face to move.", "In C₃H₇Cl₂Si* → C₃H₇* + Cl₂Si* nothing was followed to the gas. Its products lie where the path ended, which may be far above their lowest places. So the molecule may decompose nearly as fast as it crosses that top."]}}}, "SiOCH": {"form": "a layer of SiC₃H₇Cl₂ from Si(nPr)Cl₃, held by Si–O bonds, in place of some of the face's H (Si(nPr)Cl₃ + H* → SiC₃H₇Cl₂* + HCl)", "doubts": ["Some of these results are doubtful; see the notes after them."], "molecules_in_the_cell": 1, "molecules_per_nm2": 0.7, "height_Å": 2.6, "bonds_to_the_face": {"Si–O": {"for_each_molecule": 1.0, "mean_Å": 1.61}}, "share_of_the_face_hidden_from_above": 0.27, "widest_opening_from_above_Å": 8.5, "face's_protons_left_in_the_cell": {"O–H": 1}, "energy_of_adding_the_first_eV": {"r²SCAN+rVV10": -0.67, "rev-vdW-DF2": -0.62, "optB88-vdW": -0.88, "HSE06-D3(BJ)": -0.8, "ωB97M-V": -0.78, "spread": "0.26 eV (39%)"}, "notes_on_the_results": {"doubts": ["By r²SCAN+rVV10 this form wouldn't be taken up in 100 s at 100 Pa and then stay for a second, between 100 and 300 °C, so the layer may not form.", "The layer that we call full hides 27% of the face, not counting the face's own groups, and has an opening 8.5 Å wide. Molecules in another form might fill that."]}}}, "precursor_on_a_full_layer": {"Cu(111)": {"note": "These take the layer as given, though r²SCAN+rVV10 doesn't show it to stay at 350 °C.", "cell": "1.48 nm², with 150 atoms in the slab and its layer, 2×2 k-points and a cutoff of 540 eV", "not_searched": ["No attack on the inhibitor was searched, since none of the usual sorts suits it and this precursor.", "The clean face's reaction Ru(tmm)(CO)₃ → C₇H₅O₃Ru* + H*, by C–H scission wasn't searched here.", "The products of scission of its Ru–tmm bond didn't keep their bonds as DFT relaxed them."], "whole_molecule": {"held_by": "no bond or hydrogen bond, going by distances", "shortest_distances_Å": {"its H to an inhibitor's H": 2.25}, "height_of_its_Ru_above_the_undisturbed_layer's_highest_heavy_atom_Å": 2.3, "bader_charge_of_the_bound_molecule_e": -0.01, "binding_energy_eV": {"r²SCAN+rVV10": -0.56, "rev-vdW-DF2": -0.47, "optB88-vdW": -0.68, "spread": "0.21 eV (38%)"}, "vibrations": "estimated", "desorption": {"log10_rate_constant_per_second": {"r²SCAN+rVV10": [12.2, "at once", "at once"], "rev-vdW-DF2": ["at once", "at once", "at once"], "optB88-vdW": [10.7, 12.1, 12.9]}}}, "fastest_reaction_by_r²SCAN+rVV10_at_250_C": {"equation": "Ru(tmm)(CO)₃ → Ru(tmm)(CO)₂* + CO*", "doubts": ["Some of these results are doubtful; see the notes after them."], "sort": "scission of its Ru–CO bond", "lengths_at_its_top_Å": {"Ru–C, parting": 2.69}, "barrier_eV": {"r²SCAN+rVV10": 1.98, "rev-vdW-DF2": 2.16, "optB88-vdW": 2.19, "spread": "0.21 eV (11%)"}, "top_eV": {"r²SCAN+rVV10": 1.42, "rev-vdW-DF2": 1.69, "optB88-vdW": 1.51, "spread": "0.27 eV (19%)"}, "reaction_energy_eV": {"r²SCAN+rVV10": 1.38, "rev-vdW-DF2": 1.66, "optB88-vdW": 1.5, "spread": "0.28 eV (20%)"}, "vibrations": "estimated", "log10_prefactor_per_second_at_250_C": 12.5, "notes_on_the_results": {"doubts": ["By r²SCAN+rVV10 at 250 °C its product mostly falls back, so its rate rests on the assumed further step, and would be higher if that is quicker.", "The search moved inhibitors by up to 2.7 Å across the face, and the energies include that. No barrier to those moves was calculated, so the layer may block more than this shows."]}}}, "SiOCH": "It wasn't calculated, since this layer isn't shown to stay at any of these temperatures, by any of the methods."}, "precursor_on_a_layer_with_one_molecule_missing": {"Cu(111)": {"note": "These take the layer as given, though r²SCAN+rVV10 doesn't show it to stay at 350 °C.", "cell": "1.48 nm², with 136 atoms in the slab and its layer, 2×2 k-points and a cutoff of 540 eV", "not_searched": ["No attack on the inhibitor was searched, since none of the usual sorts suits it and this precursor.", "The clean face's reaction Ru(tmm)(CO)₃ → C₇H₅O₃Ru* + H*, by C–H scission wasn't searched here.", "The products of scission of its Ru–tmm bond didn't keep their bonds as DFT relaxed them."], "whole_molecule": {"held_by": "bonding of its C to the face's Cu and bonding of its Ru to the face's Cu", "shortest_distances_Å": {"its C to the face's Cu": 2.06}, "height_of_its_Ru_above_the_undisturbed_layer's_highest_heavy_atom_Å": -1.8, "bader_charge_of_the_bound_molecule_e": -0.58, "binding_energy_eV": {"r²SCAN+rVV10": -1.22, "rev-vdW-DF2": -0.57, "optB88-vdW": -0.64, "spread": "0.65 eV (53%)"}, "vibrations": "estimated", "desorption": {"log10_prefactor_per_second_at_250_C": 18.7, "log10_rate_constant_per_second": {"r²SCAN+rVV10": [5.0, 7.7, 9.4], "rev-vdW-DF2": [12.8, "at once", "at once"], "optB88-vdW": [11.9, "at once", "at once"], "spread": [7.8, null, null]}}}, "fastest_reaction_by_r²SCAN+rVV10_at_250_C": {"equation": "Ru(tmm)(CO)₃ → Ru(tmm)(CO)₂* + CO*", "doubts": ["Some of these results are doubtful; see the notes after them."], "sort": "scission of its Ru–CO bond", "lengths_at_its_top_Å": {"Ru–C, parting": 2.59}, "barrier_eV": {"r²SCAN+rVV10": 0.42, "rev-vdW-DF2": 0.43, "optB88-vdW": 0.44, "spread": "0.02 eV (5%)"}, "top_eV": {"r²SCAN+rVV10": -0.8, "rev-vdW-DF2": -0.14, "optB88-vdW": -0.19, "spread": "0.66 eV (82%)"}, "reaction_energy_eV": {"r²SCAN+rVV10": -1.43, "rev-vdW-DF2": -0.91, "optB88-vdW": -1.03, "spread": "0.52 eV (36%)"}, "vibrations": "estimated", "log10_prefactor_per_second_at_250_C": 12.7, "notes_on_the_results": {"doubts": ["By r²SCAN+rVV10 at 250 °C its product mostly falls back, so its rate rests on the assumed further step, and would be higher if that is quicker, as when its parts move apart on the metal or one of them desorbs.", "Its own way in had a hump, which isn't counted, since in the learned potential another pose gets to the face more easily. No path between the two was searched.", "The search moved inhibitors by up to 2.7 Å across the face, and the energies include that. No barrier to those moves was calculated, so the layer may block more than this shows."]}}}, "SiOCH": "It wasn't calculated, since this layer isn't shown to stay at any of these temperatures, by any of the methods."}, "comparison": {"about": "These are calculated steps on ideal slabs, and no forecast of whether or where a film grows, even where the methods agree. A rule that we built on such steps called 22 of 50 published cases of selective deposition rightly (44%), where always saying “no selectivity” gets 25. What follows comes from the same states as the rates above. The precursor's uptake is how often an empty site gains it for at least a second. Where the bound molecule stays that long, every collision is assumed to count, less any that a calculated saddle before that state turns back. Otherwise it's the collisions times the chance of its likeliest reaction that leaves its central atom there. It has a range where a product can fall back or carry that atom off, or where the whole molecule, if it ignored its neighbours, would fill most sites but leaves within a second, as the further step that uses that state up takes a second or no time. Where r²SCAN+rVV10 has a by-product leave within that second, its calculated exit is the further step, and gives no range. By our own criterion the inhibitor stays where a lone molecule takes the layer's form within 100 s at 100 Pa, and then can't return to the gas within a second. A form that loses an H to a metal, or an acidic one to a bare metallic nitride's N or a metal's adsorbed O (whose hop to the metal is assumed), stays instead unless it's over 0.2 eV uphill in free energy, with that H adsorbed or gone as H₂ at 0.1 Pa, and always where we lack the H's energy. The layer is then taken to be complete, unless heat removes one of its molecules, or takes one over the top of a scission on a metal (other than a β hydrogen's), within a second, which may only thin it, and the precursor then has no rate. Nor has it where a form that wouldn't last crosses such a top, or loses one of two fragments other than H, sooner than it returns to the gas. Otherwise, where no form stays the surface is taken to be clean, though a few molecules may still break there, and where only another form does, whose layer wasn't calculated, the precursor has no rate. A layer is full by our own cut-off on what a further molecule gains, and a missing molecule's site is as it was before the inhibitor came. Further bonds, cross-links and reactions of a molecule's leftover ligands are left out, and only a few sorts of loss were searched. A form that has given off a by-product is assumed not to return, though on a hydroxylated oxide it might, by taking a neighbouring OH's proton.", "the_inhibitor's_fate": {"Cu(111)": {"r²SCAN+rVV10": ["stays", "stays", "may decompose"], "rev-vdW-DF2": ["reacts too slowly to stay", "reacts too slowly to stay", "doesn't stay"], "optB88-vdW": ["reacts too slowly to stay", "reacts too slowly to stay", "doesn't stay"]}, "SiOCH": {"r²SCAN+rVV10": ["reacts too slowly to stay", "reacts too slowly to stay", "reacts too slowly to stay"], "rev-vdW-DF2": ["reacts too slowly to stay", "reacts too slowly to stay", "reacts too slowly to stay"], "optB88-vdW": ["reacts too slowly to stay", "reacts too slowly to stay", "reacts too slowly to stay"], "HSE06-D3(BJ)": ["reacts too slowly to stay", "reacts too slowly to stay", "reacts too slowly to stay"], "ωB97M-V": ["reacts too slowly to stay", "reacts too slowly to stay", "reacts too slowly to stay"]}}, "log10_of_the_precursor's_uptake_on_Cu(111)_over_that_on_SiOCH": {"without the inhibitor": {"r²SCAN+rVV10": [10.9, "8.8 to 10.2", "5.8 to 11.0"], "rev-vdW-DF2": [6.0, "2.7 to 7.3", "0.8 to 8.3"], "optB88-vdW": ["3.1 to 5.0", "0.7 to 5.3", "-1.4 to 6.6"], "spread": [7.8, 8.1, 7.2]}}, "at_250_C": {"the inhibitor": "By r²SCAN+rVV10, on Cu(111) the inhibitor stays, and on SiOCH it reacts too slowly to stay. On Cu(111) heat breaks up a better-held molecule of the layer in very roughly 10^2 s (C₃H₇Cl₂Si* → C₃H₇* + Cl₂Si*, +1.5 eV), though its fragments lie so high, where its path ended, that they would nearly always rejoin. What that leaves can differ from the calculated gap. On Cu(111) each of its molecules keeps a reactive group on its Si, whose further reactions are left out. On Cu(111) no rate is given for the layer's loss by H₂. By rev-vdW-DF2 and optB88-vdW, on Cu(111) it reacts too slowly to stay.", "without the inhibitor": "By r²SCAN+rVV10, on Cu(111) the precursor is taken up by reacting (Ru(tmm)(CO)₃ → Ru(tmm)(CO)₂* + CO*), at very roughly 10^3 s⁻¹, or at about 10^4 s⁻¹ if the product of another path (Ru(tmm)(CO)₃ → Ru(CO)₃* + tmm*), which can fall back, is used up at once. On Cu(111) the top is approximate, so the rate is rough. On SiOCH the precursor is taken up by reacting (O–H* + Ru(tmm)(CO)₃ → O–Ru(CO)₃(tmm·H)*), at about 10^-6 s⁻¹. On SiOCH that reaction may have an easier way than the one that is given, so the rate may be too low. Its calculated uptake is at least tenfold faster on Cu(111) by r²SCAN+rVV10 and rev-vdW-DF2, but left undecided between the two by optB88-vdW."}}, "run_times": {"about": "Measured hours of all the calculations that this pair draws on, most of which other records share. A card is a GPU.", "programs": ["dft", "dft", "PET-MAD-S 1.6.0", "dft-python", "simple-dftd3 1.7"], "r²SCAN+rVV10": {"core_hours": 1590.65, "card_hours": 0.31}, "rev-vdW-DF2": {"core_hours": 183.8}, "optB88-vdW": {"core_hours": 173.34}, "HSE06-D3(BJ)": {"core_hours": 2.17, "card_hours": 0.09}, "ωB97M-V": {"core_hours": 5.43, "card_hours": 0.17}, "searches, and other runs": {"core_hours": 644.83, "card_hours": 0.18}}}